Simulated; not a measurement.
{"formula": "Cd4TeSe3", "space_group": "Pmm2", "property": "point defect", "of": {"defect": "interstitial H"}, "method": {"name": "r²SCAN+rVV10 supercell at one k-point, searched from several starting structures in PBEsol, corrected for its size, and set against HSE06's band edges", "program": "VASP 6.6.1, with our DFT code for the band edges and the permittivity, and pydefect 0.10.1 for the correction", "known_error": "Hydrogen's levels were 0.07 eV from measured ones on average in eight semiconductors; formation energies were 0.5 eV off for Schottky and Frenkel pairs, nearly all in halides, and a like calculation of neutral oxygen vacancies was 0.8 eV off."}, "notes": ["Charges from +1 to −1 were calculated, in a supercell of 48 atoms whose images lie 10.7 Å apart. There, at one mean-value k-point, away from Γ, VASP relaxed 13 defect structures with PBEsol, and then, with r²SCAN+rVV10, the best at each charge that the defect held. A relaxation stops, often at its first step in the second functional, once it is predicted to gain under 4 meV more in the first or 8 meV in the second, and that gain is counted. One that runs out of steps may have up to 50 meV left. The size correction (after Kumagai and Oba) uses a static permittivity of 10.1 to 10.2 by axis.", "H₂ is taken as no richer than at 1000 K and 1 bar, and all else is at 0 K.", "The remaining notes are on the crystal's structure and ground state.", "Without spin–orbit coupling, a narrow gap in r²SCAN+rVV10 of a compound of Sb, Te, Hg or Tl can be too wide as well as too narrow.", "With spin–orbit coupling a gap in r²SCAN+rVV10 is usually too narrow, so it needn't be nearer the real one than the gap without."], "caution": "Some of these results are doubtful; see the notes after them.", "values": {"host_band_gap_eV": 1.28, "stable_charges": [1, -1], "further_charges_may_be_stable": true, "transition_levels": [{"charges": "+1/-1", "above_valence_band_eV": 1.17, "below_conduction_band_eV": 0.11}], "formation_energy_with_fermi_level_at_valence_band_top_eV": {"+1": 0.93, "-1": 3.27}, "formation_energy_with_fermi_level_in_mid_gap_eV": 1.58, "growth_for_these_energies": {"favours_the_defect": "most", "chemical_potentials_from_elements_at_0_K_eV": {"H": -0.71}, "in_equilibrium_with": ["H₂ gas at 1000 K and 1 bar"]}}, "structure": {"cell": {"a": 4.391, "b": 8.786, "c": 6.187}, "sites": [["Cd", "1a", 0, 0, 0], ["Cd", "1b", 0, 0.5, 0.038], ["Cd", "2h", 0.5, 0.2616, 0.5377], ["Te", "1c", 0.5, 0, 0.2792], ["Se", "1d", 0.5, 0.5, 0.278], ["Se", "2g", 0, 0.2585, 0.7789]], "relaxed_in": "r²SCAN+rVV10", "starting_structure": "a calculated one from the Materials Project"}, "ground_state": {"method": "r²SCAN+rVV10", "program": "our DFT code", "energy_above_hull_meV_per_atom": 8, "magnetic_order": "none"}, "notes_on_the_results": {"notes": ["Aligned by the mean electrostatic potential, HSE06's valence-band top lies 0.23 eV below r²SCAN+rVV10's, and its conduction-band bottom 0.23 eV above r²SCAN+rVV10's, whose gap is 0.82 eV with the supercell's settings. These values leave out spin–orbit coupling, which narrows the ground state's gap by 0.12 eV. Unless it is said below, a deep level stays put while those edges move, so its depth changes by that edge's shift.", "The level (+1/−1) takes more than one electron at once, but there the charge 0 lies 0.10 eV higher by a hydrogen-like estimate, so near that a negative U isn't shown.", "At a charge of +1, it has 1 Se at 1.48 Å. At a charge of −1, it has 2 Cd at 1.99 Å.", "The level (+1/−1) lies so near the conduction-band bottom that the charge −1 may not be stable. Only its likeliest places were calculated, so a lower one may have been missed. Only the nearest neighbours are listed, so longer bonds may be left out."]}, "run_times": {"this_property": ["Our DFT code, r²SCAN single point, 2 runs (8 atoms): 9 s (54 k-points) and 18 s (144 k-points) on 4 vCPUs (Intel Xeon 6975P-C).", "Our DFT code, r²SCAN single point with band energies, 3 runs (8 atoms): from 12 s (96 k-points, bands at 4 k-points) to 24 s (108 k-points, bands at 4 k-points) on 4 vCPUs, summing to 55 s.", "Our DFT code, HSE06 single point (8 atoms, 90 k-points): 1.7 min on 16 vCPUs (AMD EPYC).", "Our DFT code, r²SCAN DFPT Γ-point phonons, permittivity and Born charges with their ground state (8 atoms, 96 k-points, 350-point k-mesh for the density and further k-points of its own for the field's response): 2.7 min on 16 vCPUs (Intel Xeon).", "pydefect, finite-size charge corrections, 13 runs: 2 to 3 s each on 4 vCPUs (AMD EPYC), summing to 28 s.", "Its runs, timed or not, include those on the perfect crystal, and any on an element, but not those behind its hull of competing phases."]}}